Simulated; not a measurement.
{"formula": "Cs2SrV3F12", "space_group": "C2/m", "property": "electric field gradients and quadrupole couplings", "method": {"name": "r²SCAN+U (U = 1 eV on V)", "program": "dft", "known_error": "In our tests on 74 crystals, none a known magnet or with a U, 83 quadrupole couplings lay typically 10% from the measured ones, but small ones can be far off, and in four salts with nearly degenerate d orbitals Fe's Mössbauer splittings were mostly 1.6 to 3 times too large."}, "notes": ["The gradients are for atoms at rest. Vzz is the tensor's principal value of largest size. A coupling is the size of eQVzz/h, for the isotope's tabulated quadrupole moment Q (Stone, IAEA, INDC(NDS)-0833, 2021). A site's number counts its element's sites in the structure's order.", "The gradients are those of the magnetic state, whose order, uneven filling of the orbitals or slight distortion can give a site a gradient or an asymmetry that the structure's symmetry forbids. Where it makes a site's atoms differ, the largest is given. An NQR line leaves out the hyperfine field of that order, which would split it.", "The remaining notes are on the crystal's structure and ground state.", "In our tests on five chlorides and bromides, the gap in r²SCAN with a U was up to 1.5 eV too narrow. We have tested no fluoride, whose gap may be several eV too narrow.", "r²SCAN+U can choose the wrong magnetic order, or give one to a crystal that really has none.", "With a U, an order of the d orbitals can distort a crystal far more than it really does."], "caution": "The crystal's structure or ground state is in some doubt; see the notes after the results.", "values": {"sites": {"Cs": {"Vzz_1e21_V_per_m2": -4.65, "asymmetry": 0.46, "isotope": "133Cs", "quadrupole_coupling_size_MHz": 0.386, "highest_NQR_line_MHz": 0.081}, "Sr": {"Vzz_1e21_V_per_m2": 7.01, "asymmetry": 0.61, "isotope": "87Sr", "quadrupole_coupling_size_MHz": 51.7, "highest_NQR_line_MHz": 8.34}, "V1": {"Vzz_1e21_V_per_m2": -1.27, "asymmetry": 0.17, "Vzz_axis": "towards a neighbouring F", "isotope": "51V", "quadrupole_coupling_size_MHz": 1.59, "highest_NQR_line_MHz": 0.341}, "V2": {"Vzz_1e21_V_per_m2": -6.6, "asymmetry": 0.47, "Vzz_axis": "towards a neighbouring F", "isotope": "51V", "quadrupole_coupling_size_MHz": 8.29, "highest_NQR_line_MHz": 1.74}, "F1": {"Vzz_1e21_V_per_m2": 4.44, "asymmetry": 0.01}, "F2": {"Vzz_1e21_V_per_m2": 6.77, "asymmetry": 0.37}, "F3": {"Vzz_1e21_V_per_m2": 6.88, "asymmetry": 0.05}, "F4": {"Vzz_1e21_V_per_m2": 4.67, "asymmetry": 0.48}}}, "structure": {"cell": {"a": 12.788, "b": 7.5, "c": 7.748, "beta": 126.12}, "sites": [["Cs", "4i", 0.3944, 0, 0.6382], ["Sr", "2a", 0, 0, 0], ["V", "2c", 0, 0, 0.5], ["V", "4e", 0.25, 0.25, 0], ["F", "4i", 0.1002, 0, 0.3725], ["F", "4i", 0.2426, 0, 0.0841], ["F", "8j", 0.1171, 0.2012, 0.7009], ["F", "8j", 0.1165, 0.288, 0.0375]], "relaxed_in": "r²SCAN+U (U = 1 eV on V)", "starting_structure": "a calculated one from the Alexandria database"}, "ground_state": {"method": "r²SCAN+U", "program": "dft", "energy_above_hull_meV_per_atom": 11, "magnetic_order": "ferromagnetic", "kind_of_order_is_decided_in_this_method": false}, "notes_on_the_results": {"notes": ["By Löwdin's projections, V1's d orbitals hold 3.37 electrons, and dxy + dx²−y² − (dxz + dyz)/2 − dz² is +0.02, with z along the axis of Vzz; V2's d orbitals hold 3.14 electrons, and dxy + dx²−y² − (dxz + dyz)/2 − dz² is −0.61, with z along the axis of Vzz. These counts move charge from anions to cations, so they compare only between sites with like neighbours, and to about 0.03 electron. A positive imbalance makes Vzz more positive, but uneven p orbitals, which aren't counted, often outweigh it.", "The remaining notes are on the crystal's structure and ground state.", "The crystal's relaxation moved far from the starting structure.", "The crystal's relaxation began in space group R-3m with 18 atoms in the primitive cell, and didn't keep that symmetry.", "The magnetic order is undecided, since the lowest states are too close to rank with confidence.", "The electrons with a U may settle in several states, and this is the lowest that a search found in this cell."]}, "run_times": {"this_property": ["r²SCAN+U single point with electric field gradients (18 atoms, 128 k-points, spin-polarised): 19 s on 16 vCPUs (AMD EPYC).", "r²SCAN+U single point (18 atoms, 128 k-points, spin-polarised): 48 s on 16 vCPUs (Intel Xeon).", "Together these used 18 vCPU-minutes."]}}